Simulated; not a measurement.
{"material": "perovskite SrTiO₃ with 1 Zr for Ti in 4 formula units, as a (110) film at 0% biaxial strain", "wanted": "its permittivity, soft modes and gap, as a capacitor's dielectric", "series": ["perovskite SrTiO₃ with 1 Zr for Ti in 4 formula units, as a (hkl) film at 0% biaxial strain: the film's plane changes", "perovskite SrTiO₃ with 1 Zr for Ti in 4 formula units, as a (110) film under biaxial strain: the strain changes", "perovskite SrTiO₃ with 1 M for Ti in 4 formula units, as a (110) film at 0% biaxial strain: M changes"], "method": "Plane-wave PAW DFT in VASP 6.6.1 (a patched build, r10), at 0 K and without spin, in a neutral periodic cell, Sr₄Ti₃ZrO₁₂. It has a cutoff of 600 eV, mostly the GW potentials, a correction for Pulay stress, and 16 k-points, moved a quarter of a step off Γ. The learned potential PET-MAD searched for distortions from 33 shaken starts, and PBEsol relaxed its lowest 3 minima and went on from the lowest. Each functional relaxed the atoms and the lattice itself, and went on downhill wherever a vibration at Γ was unstable, alone or with a strain, whose stiffness was taken from the learned potential. So only distortions with this cell's period were tried. The film is a bulk cell with no surfaces, which can stretch and shear out of its plane. Its strain is counted from the stress-free cell's lattice in the same functional, made cubic at its own volume, and is positive in tension. Force constants are by central differences: along all 57 directions in PBEsol, and along the soft and polar ones (14 in r²SCAN+rVV10 and 18 in the LDA) in the others, with PBEsol's between the rest. Optical permittivities and Born charges are by perturbation theory, which VASP doesn't have for meta-GGAs. So each permittivity that is labelled r²SCAN+rVV10 has that functional's structure and forces, but PBEsol's optical part and Born charges on that structure. For fields of 1 MV/cm, the atoms are relaxed at fixed strain under the field's forces on their zero-field Born charges, with the symmetry that the field leaves. Gaps are on a finer mesh through Γ. A hybrid's is for the r²SCAN+rVV10 structure, as PBEsol's gap there plus the hybrid's change from it on a coarse mesh. The dielectric-dependent hybrid is PBE0 with its share of exact exchange set to 1 over PBEsol's mean optical permittivity there.", "definitions": "Permittivities are relative and at fixed strain, for one domain with classical ions at 0 K, and have no part from moving walls, hopping defects or carriers. a, b and c are the conventional axes of the ideal perovskite structure, as this cell deforms them. Where it shears them, values along a, b and c are along the three perpendicular directions that lie nearest to them. A mean is a third of the trace. A numerical range is for every force constant being 0.1 eV/Å² stiffer or softer, and a permittivity is given as over a value where a direction that carries a dipole is too flat to resolve. The permittivity between two fields is the change in electric displacement over the change in field, each applied to the relaxed cell. An axis's soft mode is the lowest transverse vibration that gives at least a tenth of the ions' permittivity along it, or else the one that gives most. Where several give about a tenth, a slight change in the forces can change which that is. Even with no strain, a film's plane can split equal vibrations, and so their share. A negative frequency is an imaginary one. A polar distortion is one that allows a polarisation which the ions on their ideal sites wouldn't, and may be only a dopant's off-centring. Shifts are from the nearest ideal sites, less the anions' mean shift. Their polarisation has no part from the electrons, and includes that of the atoms that move around a dopant or vacancy, which isn't ferroelectricity. Space groups hold within 0.012 Å, and coordinations are Hoppe's effective ones. A cell's framework is the bonds of the cations on Ti's sites, up to 1.3 times each one's mean length. The cell counts as its phase while it keeps most of the ideal framework's bonds, gains few others, and keeps roughly its shape, so it may be tilted, distorted, or rebuilt around a dopant.", "known_errors": ["Against measurements, where the first method is judged by marks that were set beforehand. In these checks alone, a cell with any polar distortion counts as having a 1/ε of 0, since none of the measured crystals is ferroelectric.", "1/ε of titanates and KTaO₃ at room temperature, in r²SCAN+rVV10, PBEsol and the LDA: 5 values are off by a mean 46%, 61% and 32%, or with signs −43%, −61% and −12% (mark 20%). That misses. Scored again afterwards, with each polar cell's own permittivity: 5 values are off by a mean 36%, 42% and 32%, or with signs −33%, −41% and −12%.", "1/ε of rutile, titanates and BaZrO₃ under 50 K, in r²SCAN+rVV10, PBEsol and the LDA: 6 values are off by a mean 32%, 49% and 31%, or with signs −27%, −49% and −2.7% (mark 20%). That misses.", "1/ε between undoped oxides or their axes, in r²SCAN+rVV10, PBEsol and the LDA: 20 changes are off by 23%, 24% and 26% of their mean size (mark 50%); the sign is right in 20, 20 and 20 of 20 (mark 80%). That passes. Scored again afterwards, with each polar cell's own permittivity: 20 changes are off by 24%, 26% and 26% of their mean size; the sign is right in 20, 19 and 20 of 20.", "1/ε with doping or alloying, in rutile, perovskites and MgO, where Al in rutile has only a sign, in r²SCAN+rVV10, PBEsol and the LDA: 7 changes are off by 132%, 122% and 136% of their mean size (mark 50%); the sign is right in 8, 5 and 7 of 10 (mark 80%). That misses. Scored again afterwards, with each polar cell's own permittivity: 7 changes are off by 62%, 72% and 63% of their mean size; the sign is right in 8, 6 and 7 of 10.", "Whether a crystal, alloy or strained film is ferroelectric when cold, in r²SCAN+rVV10, PBEsol and the LDA: it's right in 17, 15 and 17 of 19 (mark 80%). That passes.", "Anatase's soft mode under strain, with no measurement on strained rutile, in r²SCAN+rVV10, PBEsol and the LDA: 3 changes are off by 113%, 121% and 62% of their mean size (mark 50%); the sign is right in 3, 3 and 3 of 3 (mark 100%). That misses.", "SrTiO₃'s permittivity between ±1 MV/cm at room temperature, from a fit that is probably extrapolated, and which of two directions in rutile a field lowers more, in r²SCAN+rVV10, PBEsol and the LDA: 1 value is off by 39%, 54% and 17%, or with signs 39%, 54% and 17% (mark 30%); the sign is right in 1, 1 and 1 of 1 (mark 100%). That misses.", "Undoped oxides' soft modes at room temperature, in r²SCAN+rVV10, PBEsol and the LDA: 11 values are off by a mean 17%, 27% and 15%, or with signs −14%, −27% and −9% (mark 15%). That misses.", "Lattice constants from rutile to RuO₂, IrO₂ and SnO₂, in r²SCAN+rVV10, PBEsol and the LDA: 6 changes are off by 10%, 17% and 16% of their mean size (mark 20%); the sign is right in 6, 6 and 6 of 6 (mark 100%). That passes.", "Undoped oxides' lattice constants at room temperature, in r²SCAN+rVV10, PBEsol and the LDA: 12 values are off by a mean 0.2%, 0.3% and 1.2%, or with signs −0.2%, −0.3% and −1.2% (mark 0.5%). That passes.", "Undoped oxides' optical permittivity, which for the first method is PBEsol's on its structure, in r²SCAN+rVV10, PBEsol and the LDA: 7 values are off by a mean 15%, 16% and 15%, or with signs 15%, 16% and 15% (mark 10%). That misses.", "Undoped oxides' gaps, mostly optical ones, in HSE06, the dielectric-dependent hybrid, r²SCAN+rVV10, PBEsol and the LDA: 18 values are off by a mean 8%, 6%, 29%, 42% and 40%, or with signs −2.6%, 3.0%, −29%, −42% and −40% (mark 10%); 11 changes are off by 38%, 20%, 38%, 48% and 43% of their mean size (mark 50%); the sign is right in 10, 11, 10, 9 and 10 of 11 (mark 80%). That passes.", "Undoped SrTiO₃ is slightly ferroelectric here in r²SCAN+rVV10 and PBEsol, but not in the LDA, so a change that undoes this can raise its permittivity. The real crystal isn't polar even when cold, because of its ions' quantum motion, which is left out here.", "A ferroelectric cell's permittivity is that of one frozen domain. So a dopant or strain that makes it more polar can lower it here, and yet raise it at room temperature, by bringing the Curie point nearer. No such permittivity has a check against measurements.", "A finer k-mesh moved a soft mode's force constant by up to 0.1 eV/Å² in rutile, anatase and SrTiO₃, which is about 3% of a permittivity of 100, and 30% of one of 1,000. Equivalent axes can differ by as much. Four cases were repeated whole on finer meshes, which moved their gaps by under 1%.", "In the first 63 repeats in Quantum ESPRESSO, with other potentials, PBEsol's 1/ε differed by a median 3%. Soft crystals differed more: KTaO₃'s permittivity was about 330 here and 2,500 there, and BaO's 109 and 75.", "A doped cell is one arrangement, and not an average over them. So the arrangement, and the cell's shape, can decide the sign of a change, and of a trend with the share.", "The learned potential slightly favours polar forms. Of the first 135 cells that were searched again from another seed, two ended lower, by 1 and 4 meV per formula unit. "], "doubts": ["Some of these results are doubtful; see the notes after them."], "static_permittivity_normal_to_the_film": {"r²SCAN+rVV10": 82.3, "PBEsol": 76.8, "LDA": 133}, "static_permittivity_along_a_b_c": {"r²SCAN+rVV10": [90.8, 97.7, 53.7], "PBEsol": [80.6, 88.3, 52.7], "LDA": [120, 133, 65.2]}, "mean_static_permittivity": {"r²SCAN+rVV10": 80.8, "PBEsol": 73.9, "LDA": 106}, "principal_static_permittivities": {"r²SCAN+rVV10": [53.7, 81.9, 107], "PBEsol": [52.6, 76.0, 93.1], "LDA": [64.2, 118, 136]}, "optical_permittivity_along_a_b_c": {"PBEsol on the r²SCAN+rVV10 structure": [5.6, 5.6, 5.56], "PBEsol": [5.56, 5.56, 5.51], "LDA": [5.67, 5.68, 5.64]}, "normal to the film": {"static_permittivity's_numerical_range": {"r²SCAN+rVV10": [78.1, 90.2], "PBEsol": [72.7, "no upper bound"], "LDA": [111, "no upper bound"]}, "permittivity_between_fields_of_±1_MV_per_cm": {"r²SCAN+rVV10": 225, "PBEsol": 249, "LDA": 218}, "polarisation_gained_in_each_field_uC_per_cm2": {"r²SCAN+rVV10": [33.77, 5.9], "PBEsol": [38.27, 5.7], "LDA": [30.73, 7.79]}, "energy_stored_in_each_field_J_per_cm3": {"r²SCAN+rVV10": [7.01, 2.78], "PBEsol": [10.41, 2.71], "LDA": [8.66, 3.45]}}, "soft_mode_along_a_b_c_per_cm": {"r²SCAN+rVV10": [98, 100, 159], "PBEsol": [91, 38, 154], "LDA": [113, 35, 148]}, "its_share_of_the_ions'_permittivity": {"r²SCAN+rVV10": [0.13, 0.11, 0.13], "PBEsol": [0.12, 0.12, 0.12], "LDA": [0.11, 0.2, 0.11]}, "the_cell's_lowest_and_highest_optical_vibration_per_cm": {"PBEsol": [38, 820]}, "gap_eV": {"r²SCAN+rVV10": 2.71, "PBEsol": 2.39, "LDA": 2.22, "HSE06": 3.85, "dielectric-dependent hybrid": 3.94}, "dielectric-dependent_hybrid's_share_of_exact_exchange": 0.179, "space_group": {"r²SCAN+rVV10": "P1, with a polar distortion", "PBEsol": "P1, with a polar distortion", "LDA": "P1, with a polar distortion"}, "a_b_c_A": {"r²SCAN+rVV10": [3.947, 3.952, 3.953], "PBEsol": [3.94, 3.947, 3.947], "LDA": [3.895, 3.913, 3.908]}, "angles_deg": {"r²SCAN+rVV10": [89.9, 89.9, 90.1], "PBEsol": [89.9, 89.9, 90.1], "LDA": [89.8, 89.8, 90.1]}, "volume_per_formula_unit_A3": {"r²SCAN+rVV10": 61.65, "PBEsol": 61.39, "LDA": 59.57}, "mean_polar_shift_of_Ti_along_a_b_c_A": {"r²SCAN+rVV10": [-0.054, -0.055, 0.071], "PBEsol": [-0.064, -0.065, 0.081], "LDA": [-0.042, -0.046, 0.062]}, "polarisation_of_the_ions'_shifts_by_formal_charges_uC_per_cm2": {"r²SCAN+rVV10": 12.9, "PBEsol": 15.6, "LDA": 11.3}, "mean_angle_at_the_anions_that_join_octahedra_deg": {"r²SCAN+rVV10": 166.6, "PBEsol": 165.2, "LDA": 165.1}, "as_a_film": {"normal_along_a_b_c": [0.71, 0.71, 0.0], "mean_stress_in_the_plane_GPa": {"r²SCAN+rVV10": -0.8, "PBEsol": -0.7, "LDA": -0.9}, "energy_over_the_stress-free_cell_meV_per_formula_unit": {"r²SCAN+rVV10": 4.5, "PBEsol": 2.8, "LDA": 4.5}}, "what_explains_them_in_r²SCAN+rVV10": {"by_element": {"Sr": {"mean_bond_A": 2.73, "shortest_bond_A": 2.534, "coordination": 10.5, "largest_shift_A": 0.12, "mean_PBEsol_born_charge_along_a_b_c_e": [2.51, 2.52, 2.58]}, "Zr": {"mean_bond_A": 2.066, "shortest_bond_A": 2.049, "coordination": 6.0, "largest_shift_A": 0.04, "mean_PBEsol_born_charge_along_a_b_c_e": [6.47, 6.47, 6.59]}, "Ti": {"mean_bond_A": 1.948, "shortest_bond_A": 1.864, "coordination": 5.7, "largest_shift_A": 0.13, "mean_PBEsol_born_charge_along_a_b_c_e": [6.54, 6.54, 6.43]}, "O": {"largest_shift_A": 0.37, "mean_PBEsol_born_charge_along_a_b_c_e": [-3.01, -3.02, -3.02]}}, "framework's_bonds": {"ideal": 24, "lost": 0, "new": 0}, "valence_edge": {"over_the_mean_potential_at_the_oxygen_cores_eV": 121.97, "elements'_shares": {"O": 0.97}}, "conduction_edge": {"over_the_mean_potential_at_the_oxygen_cores_eV": 124.68, "elements'_shares": {"Ti": 0.91, "O": 0.07}}}, "changes": {"from": "perovskite SrTiO₃ with 1 Zr for Ti in 4 formula units, stress-free", "1000 over the mean static permittivity": {"r²SCAN+rVV10": 5.2, "PBEsol": 2.4, "LDA": 4.3, "methods_agree_on_the_sign": "yes"}, "the gap, in eV": {"r²SCAN+rVV10": 0.16, "PBEsol": 0.12, "LDA": 0.12, "HSE06": 0.16, "dielectric-dependent hybrid": 0.17, "methods_agree_on_the_sign": "yes"}}, "r²SCAN+rVV10_structure": {"cell_A": [[3.94, 3.951, 0.017], [3.953, -3.953, 0.0], [0.0, 0.0, -7.906]], "fractional_positions": {"Sr": "0.0000 0.9975 0.4884; 0.9882 0.0007 0.0061; 0.4969 0.5017 0.4886; 0.4904 0.5002 0.0058", "Zr": "0.9991 0.4994 0.7499", "Ti": "0.9863 0.4999 0.2502; 0.4985 0.9994 0.7394; 0.4869 0.0011 0.2410", "O": "0.0123 0.5309 0.4920; 0.0032 0.4687 0.0106; 0.3037 0.2846 0.7401; 0.4964 0.9715 0.5017; 0.2493 0.2426 0.2638; 0.5108 0.0292 0.0067; 0.2187 0.7999 0.7698; 0.2610 0.7462 0.2352; 0.7873 0.1982 0.7359; 0.7020 0.7161 0.7650; 0.7487 0.2573 0.2689; 0.7603 0.7548 0.2408"}}, "notes_on_the_results": {"doubts": ["In PBEsol and the LDA a vibration that carries a dipole is so soft that the static permittivity normal to the film is uncertain by more than 20%.", "The dopants have one of several orientations to the film, the same at every strain. In the stress-free cell, PBEsol's permittivity is 104 normal to this plane, and 77.7 to 114 over the planes that are equivalent without dopants or distortions.", "In r²SCAN+rVV10, PBEsol and the LDA a field of 1 MV/cm seems to switch the cell to another polarisation or form, which may even lie slightly lower, so the permittivity between the fields includes that jump, and may not be reversible.", "In r²SCAN+rVV10, PBEsol and the LDA the cell is polar, so its permittivity may be a frozen ferroelectric's, and far from that at room temperature."]}, "run_times": ["a search with the learned potential PET-MAD, 2 runs (20 atoms): 122 to 127 s each on 16 vCPUs (AMD EPYC).", "PBEsol relaxation in VASP, 8 runs (20 atoms): 199 to 1,094 s each on 16 vCPUs (AMD EPYC, Intel Xeon).", "PBEsol forces on displaced atoms in VASP, 14 runs (20 atoms): 739 to 1,366 s each on 16 vCPUs (AMD EPYC, Intel Xeon).", "r²SCAN+rVV10 relaxation in VASP, 3 runs (20 atoms): 583 to 1,253 s each on 16 vCPUs (AMD EPYC, Intel Xeon).", "PBEsol permittivity and Born charges by perturbation theory in VASP, 3 runs (20 atoms): 629 to 801 s each on 16 vCPUs (AMD EPYC).", "r²SCAN+rVV10 forces on displaced atoms in VASP, 15 runs (20 atoms): 504 to 953 s each on 16 vCPUs (AMD EPYC, Intel Xeon).", "r²SCAN+rVV10 relaxation under constant forces in VASP, 6 runs (20 atoms): 701 to 1,454 s each on 16 vCPUs (AMD EPYC, Intel Xeon).", "r²SCAN+rVV10 levels on a fine mesh in VASP (20 atoms): 253 s on 16 vCPUs (AMD EPYC).", "PBEsol relaxation under constant forces in VASP, 2 runs (20 atoms): 225 to 1,032 s each on 16 vCPUs (AMD EPYC, Intel Xeon).", "PBEsol levels on a fine mesh in VASP, 3 runs (20 atoms): 150 to 244 s each on 16 vCPUs (AMD EPYC, Intel Xeon).", "LDA relaxation in VASP, 2 runs (20 atoms): 330 to 567 s each on 16 vCPUs (AMD EPYC).", "LDA forces on displaced atoms in VASP, 7 runs (20 atoms): 148 to 700 s each on 16 vCPUs (AMD EPYC).", "LDA permittivity and Born charges by perturbation theory in VASP (20 atoms): 548 s on 16 vCPUs (AMD EPYC).", "LDA relaxation under constant forces in VASP, 2 runs (20 atoms): 351 to 468 s each on 16 vCPUs (AMD EPYC, Intel Xeon).", "LDA levels on a fine mesh in VASP (20 atoms): 194 s on 16 vCPUs (AMD EPYC).", "HSE06 single point in VASP, 2 runs (20 atoms): 494 to 509 s each on 32 vCPUs (AMD EPYC).", "dielectric-dependent hybrid single point in VASP (20 atoms): 456 s on 32 vCPUs (AMD EPYC)."]}